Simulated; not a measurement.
{"formula": "LiNpO2(PO4)", "space_group": "P-1", "property": "Mössbauer parameters", "of": {"nucleus": "237Np"}, "method": {"name": "r²SCAN", "program": "dft", "known_error": "In our tests its isomer shifts missed 6 measured ones by 6 mm/s on average, of a range of 92."}, "notes": ["The parameters are for atoms at rest. They are calculated with harder PAW data than usual. Velocities are for the γ ray of 59.54 keV. They are calculated without the U, on the structure and in the magnetic order that r²SCAN+U gave. The coupling is eQVzz, for the ground level's tabulated quadrupole moment Q of +3886 mb (Stone, IAEA, INDC(NDS)-0833, 2021). A site's number counts its element's sites in the structure's order.", "The isomer shift is against NpAl₂, from the density at the nucleus by a straight line that is fitted to the measured shifts of 6 sites. So few sites, of which only one is in a metal, make the known error itself unsure. The one of Np(VI) was missed by 16 mm/s when it was left out of the fit. We haven't compared this nucleus's calculated couplings with measured ones.", "Spin–orbit coupling is left out, which can move the gradients at and beside Np. In our tests it moved some heavy elements' by next to nothing, and Bi's in Bi₂Se₃ by over half.", "The gradients are those of the magnetic state, whose order, uneven filling of the orbitals or slight distortion can give a site a gradient or an asymmetry that the structure's symmetry forbids.", "The remaining notes are on the crystal's structure and ground state.", "The ground state's moments on neptunium are the spins alone, without the orbital moments that spin–orbit coupling brings. The real moments on neptunium, and their order, may be quite different, or they may vanish.", "With spin–orbit coupling a gap in r²SCAN+U is usually too narrow, so it needn't be nearer the real one than the gap without.", "r²SCAN+U can choose the wrong magnetic order, or give one to a crystal that really has none."], "caution": "The crystal's structure or ground state is in some doubt; see the notes after the results.", "values": {"sites": {"Np1": {"isomer_shift_mm_per_s": -50, "quadrupole_coupling_mm_per_s": null}, "Np2": {"isomer_shift_mm_per_s": -50, "quadrupole_coupling_mm_per_s": null}}, "mean_isomer_shift_mm_per_s": -50}, "structure": {"cell": {"a": 4.949, "b": 5.157, "c": 9.819, "alpha": 89.79, "beta": 82.27, "gamma": 75.42}, "sites": [["Li", "2i", 0.0624, 0.5513, 0.2257], ["Np", "1a", 0, 0, 0], ["Np", "1h", 0.5, 0.5, 0.5], ["P", "2i", 0.4223, 0.9806, 0.2578], ["O", "2i", 0.171, 0.5228, 0.6011], ["O", "2i", 0.2176, 0.1489, 0.1656], ["O", "2i", 0.2189, 0.6756, 0.0131], ["O", "2i", 0.2844, 0.1334, 0.8267], ["O", "2i", 0.306, 0.7476, 0.3185], ["O", "2i", 0.4482, 0.1619, 0.3751]], "relaxed_in": "r²SCAN+U (U = 1 eV on Np)", "starting_structure": "a guess, made by putting other elements into another crystal's structure, and relaxing or resizing it with learned potentials"}, "ground_state": {"method": "r²SCAN+U", "program": "dft", "energy_above_hull_meV_per_atom": 0, "magnetic_order": "ferromagnetic", "kind_of_order_is_decided_in_this_method": false}, "notes_on_the_results": {"notes": ["At Np1 the calculation gives a quadrupole coupling eQVzz of +238.71 mm/s, from Vzz = +122 towards a neighbouring O and η = 0.12, with Vzz in 10²¹ V/m².", "At Np2 the calculation gives a quadrupole coupling eQVzz of +215.61 mm/s, from Vzz = +110 towards a neighbouring O and η = 0.61, with Vzz in 10²¹ V/m².", "No quadrupole coupling is given as a value, since the f shell may be partly filled, and this calculation can't be relied on for which of its orbitals are filled.", "No hyperfine field is given, since at Np it usually comes mostly from the 5f electrons' orbital moment, which needs spin–orbit coupling.", "The remaining notes are on the crystal's structure and ground state.", "The magnetic order is undecided, since the lowest states are too close to rank with confidence.", "The gap depends on the order: in r²SCAN+U and on the same k-points, another state, with opposed spins and no net moment, has a gap that is 0.09 eV wider.", "The electrons with a U may settle in several states, and this is the lowest that a search found in this cell."]}, "run_times": {"this_property": ["r²SCAN single point, 2 runs (18 atoms, spin-polarised): 16 s (40 k-points) and 52 s (168 k-points) on 16 vCPUs (Intel Xeon).", "r²SCAN single point with electric field gradients (18 atoms, 168 k-points, spin-polarised, 800 eV cutoff): 1.7 min on 16 vCPUs (Intel Xeon).", "Together these used 45 vCPU-minutes."]}}